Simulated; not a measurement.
{"formula": "Y4TaN5", "space_group": "I4", "property": "electric field gradients and quadrupole couplings", "method": {"name": "r²SCAN", "program": "dft", "known_error": "In our tests on 74 crystals, 83 quadrupole couplings of various elements lay typically 10% from the measured ones, and within 25% four times in five, though small ones can be far off."}, "notes": ["The gradients are for atoms at rest. Vzz is the tensor's principal value of largest size. A coupling is the size of eQVzz/h, for the isotope's tabulated quadrupole moment Q (Stone, IAEA, INDC(NDS)-0833, 2021). A site's number counts its element's sites in the structure's order.", "Spin–orbit coupling is left out, which can move the gradients at and beside Ta. In our tests it moved some heavy elements' by next to nothing, and Bi's in Bi₂Se₃ by over half."], "caution": "Some of these results are doubtful; see the notes after them.", "structure": {"cell": {"a": 7.504, "c": 4.861}, "sites": [["Y", "8c", 0.1013, 0.3013, 0], ["Ta", "2a", 0, 0, 0.4609], ["N", "2a", 0, 0, 0.0496], ["N", "8c", 0.0927, 0.2769, 0.4968]], "relaxed_in": "r²SCAN", "starting_structure": "a calculated one from the Alexandria database"}, "values": {"sites": {"Y": {"Vzz_1e21_V_per_m2": -3.68, "asymmetry": 0.87}, "Ta": {"Vzz_1e21_V_per_m2": 33.1, "asymmetry": 0.0, "isotope": "181Ta", "quadrupole_coupling_size_MHz": 2540, "highest_NQR_line_MHz": 544}, "N1": {"Vzz_1e21_V_per_m2": 1.31, "asymmetry": 0.0, "Vzz_axis": "along c (towards a neighbouring Ta)", "isotope": "14N", "quadrupole_coupling_size_MHz": 0.647, "highest_NQR_line_MHz": 0.485}, "N2": {"Vzz_1e21_V_per_m2": -1.23, "asymmetry": 0.9, "Vzz_axis": "towards a neighbouring Y", "isotope": "14N", "quadrupole_coupling_size_MHz": 0.608, "highest_NQR_line_MHz": 0.593}}}, "ground_state": {"method": "r²SCAN", "program": "dft", "energy_above_hull_meV_per_atom": 63, "magnetic_order": "none"}, "notes_on_the_results": {"notes": ["By Löwdin's projections, N1's p orbital along the axis of Vzz holds 1.37 electrons, and the two across it 1.42 each on average; N2's p orbital along the axis of Vzz holds 1.44 electrons, and the two across it 1.41 each on average. These counts move charge from anions to cations, so they compare only between sites with like neighbours, and to about 0.03 electron. In our tests an imbalance of under 0.2 electron followed the gradient poorly.", "At Y and Ta, a coarser mesh of k-points may change the gradient by up to a quarter, or by 0.04 × 10²¹ V/m² where it is small.", "Where the asymmetry is near 1, Vzz's sign and axis say little."]}, "run_times": {"this_property": ["r²SCAN single point with electric field gradients, 2 runs (10 atoms): 11 s (1,296 k-points) and 13 s (2,916 k-points) on 16 vCPUs (AMD EPYC).", "r²SCAN single point (10 atoms, 640 k-points): 26 s on 4 vCPUs (AMD EPYC).", "Together these used 8.1 vCPU-minutes."]}}